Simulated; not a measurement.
{"formula": "RbAcMgSe3", "space_group": "P2_1/m", "property": "electric field gradients and quadrupole couplings", "method": {"name": "r²SCAN+rVV10", "program": "dft", "known_error": "In our tests on 74 crystals, 83 quadrupole couplings of various elements lay typically 10% from the measured ones, and within 25% four times in five, though small ones can be far off."}, "notes": ["The gradients are for atoms at rest. Vzz is the tensor's principal value of largest size. A coupling is the size of eQVzz/h, for the isotope's tabulated quadrupole moment Q (Stone, IAEA, INDC(NDS)-0833, 2021). A site's number counts its element's sites in the structure's order.", "We haven't compared a gradient at Ac with measurement, so the known error doesn't cover it.", "The values leave out spin–orbit coupling.", "The remaining notes are on the crystal's structure and ground state.", "The gap in r²SCAN+rVV10 is typically 20 to 30% too narrow, by our tests."], "caution": "Some of these results are doubtful; see the notes after them.", "values": {"sites": {"Rb": {"Vzz_1e21_V_per_m2": 1.88, "asymmetry": 0.73, "isotope": "87Rb", "quadrupole_coupling_size_MHz": 6.05, "highest_NQR_line_MHz": 3.28}, "Mg": {"Vzz_1e21_V_per_m2": -0.99, "asymmetry": 0.91, "Vzz_axis": "at 18° to its shortest bond (to Se)", "isotope": "25Mg", "quadrupole_coupling_size_MHz": 4.76, "highest_NQR_line_MHz": 1.28}, "Ac": {"Vzz_1e21_V_per_m2": 18.4, "asymmetry": 0.18}, "Se1": {"Vzz_1e21_V_per_m2": 6.74, "asymmetry": 0.24}, "Se2": {"Vzz_1e21_V_per_m2": -1.18, "asymmetry": 0.99}, "Se3": {"Vzz_1e21_V_per_m2": -5.89, "asymmetry": 0.93}}}, "structure": {"cell": {"a": 9.552, "b": 4.499, "c": 10.046, "beta": 102.14}, "sites": [["Rb", "2e", 0.1842, 0.25, 0.2172], ["Mg", "2e", 0.0825, 0.25, 0.6022], ["Ac", "2e", 0.6622, 0.25, 0.1508], ["Se", "2e", 0.1143, 0.25, 0.8567], ["Se", "2e", 0.5562, 0.25, 0.8408], ["Se", "2e", 0.8163, 0.25, 0.4758]], "relaxed_in": "r²SCAN+rVV10", "starting_structure": "a calculated one from the Alexandria database"}, "ground_state": {"method": "r²SCAN+rVV10", "program": "dft", "energy_above_hull_meV_per_atom": 70, "magnetic_order": "none"}, "notes_on_the_results": {"notes": ["Where the asymmetry is near 1, Vzz's sign and axis say little."]}, "run_times": {"this_property": ["r²SCAN+rVV10 single point with electric field gradients (12 atoms, 90 k-points): 44 s on 16 vCPUs (Intel Xeon)."]}}